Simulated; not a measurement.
{"formula": "LiSiH6I", "space_group": "P1", "property": "Bader charges", "method": {"name": "r²SCAN+rVV10, with Bader's analysis of the density", "program": "our DFT code", "known_error": "In our tests on over 100 crystals, our DFT code's and VASP's mean charges of an element differed by 0.01 e in the median, and by about 0.3 e at most, in perchlorates, where our DFT code's match a calculation with all the electrons."}, "notes": ["Sites are numbered by element in the order of the structure's list, and are given only where an element's atoms differ by 0.05 e or more.", "A Bader charge is not an oxidation state: in a salt it's usually smaller, and in an alloy it also counts how the atoms share the space.", "Our own script averages the atoms' charges, and gives any maximum of the density on a bond between two like atoms of a non-metal or metalloid to those atoms.", "The values leave out spin–orbit coupling.", "The remaining notes are on the crystal's structure and ground state.", "The gap in r²SCAN+rVV10 is typically 20 to 30% too narrow, by our tests.", "With spin–orbit coupling a gap in r²SCAN+rVV10 is usually too narrow, so it needn't be nearer the real one than the gap without."], "values": {"mean_charges_e": {"Li": 0.9, "Si": 2.74, "H": -0.46, "I": -0.85}, "charges_of_unlike_sites_e": {"H1": -0.02, "H2": -0.69, "H3": -0.69, "H4": -0.69, "H5": -0.68, "H6": -0.01}, "mean_basin_volumes_Å3": {"Li": 4.1, "Si": 6.8, "H": 12.6, "I": 60.5}}, "structure": {"cell": {"a": 4.624, "b": 4.59, "c": 8.011, "alpha": 89.42, "beta": 93.99, "gamma": 118.85}, "sites": [["Li", "1a", 0, 0, 0], ["Si", "1a", 0.499, 0.3426, 0.4677], ["H", "1a", 0.0348, 0.947, 0.7421], ["H", "1a", 0.1793, 0.0678, 0.3962], ["H", "1a", 0.4644, 0.6437, 0.4932], ["H", "1a", 0.5841, 0.2441, 0.6338], ["H", "1a", 0.7659, 0.4118, 0.3561], ["H", "1a", 0.8879, 0.9753, 0.7351], ["I", "1a", 0.3457, 0.6682, 0.0403]], "relaxed_in": "r²SCAN+rVV10", "starting_structure": "a calculated one from the Alexandria database"}, "ground_state": {"method": "r²SCAN+rVV10", "program": "our DFT code", "energy_above_hull_meV_per_atom": 24, "magnetic_order": "none"}, "run_times": {"this_property": ["Our DFT code, r²SCAN+rVV10 single point with Bader charges (9 atoms, 256 k-points): 10 s on 16 vCPUs (Intel Xeon)."]}}